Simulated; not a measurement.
{"formula": "Rh5CuAl4", "space_group": "P4/mmm", "property": "electric field gradients and quadrupole couplings", "method": {"name": "r²SCAN", "program": "dft", "known_error": "In our tests on 74 crystals, 83 quadrupole couplings of various elements lay typically 10% from the measured ones, and within 25% four times in five, though small ones can be far off."}, "notes": ["The gradients are for atoms at rest. Vzz is the tensor's principal value of largest size. A coupling is the size of eQVzz/h, for the isotope's tabulated quadrupole moment Q (Stone, IAEA, INDC(NDS)-0833, 2021). A site's number counts its element's sites in the structure's order."], "caution": "Some of these results are doubtful; see the notes after them.", "values": {"sites": {"Rh1": {"Vzz_1e21_V_per_m2": -1.53, "asymmetry": 0.0}, "Rh2": {"Vzz_1e21_V_per_m2": -0.95, "asymmetry": 0.0}, "Rh3": {"Vzz_1e21_V_per_m2": 1.69, "asymmetry": 0.0}, "Cu": {"Vzz_1e21_V_per_m2": 0.61, "asymmetry": 0.0, "Vzz_axis": "along c (towards a neighbouring Al)", "isotope": "63Cu", "quadrupole_coupling_size_MHz": 3.23, "highest_NQR_line_MHz": 1.61}, "Al1": {"Vzz_1e21_V_per_m2": 0.05, "asymmetry": 0.0, "isotope": "27Al", "quadrupole_coupling_size_MHz": 0.193, "highest_NQR_line_MHz": 0.058}, "Al2": {"Vzz_1e21_V_per_m2": 0.04}}}, "structure": {"cell": {"a": 2.972, "c": 14.828}, "sites": [["Rh", "1a", 0, 0, 0], ["Rh", "2g", 0, 0, 0.1993], ["Rh", "2g", 0, 0, 0.3979], ["Cu", "1d", 0.5, 0.5, 0.5], ["Al", "2h", 0.5, 0.5, 0.1017], ["Al", "2h", 0.5, 0.5, 0.3058]], "relaxed_in": "r²SCAN", "starting_structure": "a calculated one from the Open Quantum Materials Database"}, "ground_state": {"method": "r²SCAN", "program": "dft", "energy_above_hull_meV_per_atom": 26, "magnetic_order": "none"}, "notes_on_the_results": {"notes": ["At Cu, a coarser mesh of k-points changes the gradient by 8%.", "By Löwdin's projections, Cu's d orbitals hold 9.71 electrons, and dxy + dx²−y² − (dxz + dyz)/2 − dz² is +0.02, with z along the axis of Vzz. These counts move charge from anions to cations, so they compare only between sites with like neighbours, and to about 0.03 electron. A positive imbalance makes Vzz more positive, but uneven p orbitals, which aren't counted, often outweigh it.", "At Rh1, Rh2, Rh3, Al1 and Al2, a coarser mesh of k-points may change the gradient by up to a quarter, or by 0.04 × 10²¹ V/m² where it is small.", "At Al2 the asymmetry comes out as 0.00, and 27Al's coupling and highest NQR line as 0.14 and 0.042 MHz. Only Vzz is given as a value, and it shows only that the gradient is near zero, since in a metal so small a one may be mostly the k-mesh's noise."]}, "run_times": {"this_property": ["r²SCAN single point with electric field gradients (10 atoms, 3,136 k-points): 19 s on 16 vCPUs (AMD EPYC).", "r²SCAN single point with electric field gradients (10 atoms, 1,350 k-points): 32 s on 4 vCPUs (AMD EPYC).", "r²SCAN single point (10 atoms, 676 k-points): 20 s on 4 vCPUs (AMD EPYC).", "Together these used 8.5 vCPU-minutes."]}}